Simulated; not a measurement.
{"formula": "Zn4SeS3", "space_group": "P-43m", "property": "a dopant's or impurity's charge states, levels and formation energy", "of": {"defect": "As on Zn's site"}, "series": ["Guests on Zn's site in Zn4SeS3 (P-43m)", "As on Zn's site in different crystals"], "results": {"r²SCAN": {"method": {"name": "r²SCAN supercell at one k-point, searched from several starting structures in PBEsol, corrected for its size, and set against HSE06's band edges, with the energies of the states that are stable or nearly so from a larger supercell of 96 atoms", "program": "VASP 6.6.1 for the supercells and the alignment of the band edges, and our DFT code for the host's permittivities, gap in HSE06 and competing phases, with our own scripts for the search, the relaxations and the size correction", "known_error": "As it's run here, against 16 measured levels of s and p elements on a site (12 in Si or Ge), this method was 0.09 eV off on average, or 7% of the gap (34% at worst), where guessing mid-gap is 31% off. That passed our mark. It gave no value for 2 more. The tests of the method as it's run here weren't blind: the calculation, and our rules for which values count, were refined after results on those cases had been seen, though nothing was fitted to them. Formation energies were checked only for 8 interstitial 3d metals in Si, and were 0.43 eV (16%) from measured ones on average, and mostly too low.", "formation_energies": "They are VASP's, all raised by 0.02 eV, which is our DFT code's difference from it on single points at a charge of +1, each with its own elements. That is because VASP's PAW files here are lighter."}, "values": {"host_band_gap_in_HSE06_eV": 3.03, "stable_charges": [2, 1, 0, -1], "transition_levels": [{"charges": "+2/+1", "above_valence_band_eV": 0.21, "below_conduction_band_eV": 2.83}, {"charges": "+1/0", "above_valence_band_eV": 1.84, "below_conduction_band_eV": 1.19}, {"charges": "0/-1", "above_valence_band_eV": 2.46, "below_conduction_band_eV": 0.57}], "formation_energy_with_fermi_level_at_valence_band_top_eV": {"+3": 0.25, "+2": 0.15, "+1": 0.36, "0": 2.2, "-1": 4.66, "-2": 7.73, "-3": 11.18}, "formation_energy_with_fermi_level_in_mid_gap_eV": 1.88, "growth_for_these_energies": {"favours_the_defect": "most", "chemical_potentials_from_elements_at_0_K_eV": {"As": -0.01, "Zn": -1.48}, "in_equilibrium_with": ["the phases into which the crystal would decompose, in its place", "solid As₄Se₄ from the Materials Project", "solid ZnSe from the Materials Project"]}, "unpaired_electrons": {"+2": 1, "+1": 0, "0": 1, "-1": 0}, "capture_of_a_carrier": {"charge_before": 0, "captures": "hole", "zero_phonon_line_eV": 1.84, "relaxation_energy_eV": 0.71, "mean_phonon_energy_meV": 17, "huang_rhys_factor": 41.2, "classical_barrier_to_nonradiative_capture_eV": 0.45, "emission_peak_if_radiative_eV": 1.13, "emission_width_at_300_K_eV": 0.46}}, "bader_charges": {"method": "Bader's partition of r²SCAN's density in our DFT code, on VASP's structures and spins, in units of e. They are usually much smaller than formal charges.", "by_the_cell's_charge": {"+2": {"guest": 0.88, "atom_that_it_replaces": 0.93, "nearest_neighbours": [{"element": "Se", "count": 1, "mean_charge": -0.55, "in_the_perfect_crystal": -0.84}, {"element": "S", "count": 3, "mean_charge": -0.74, "in_the_perfect_crystal": -0.97}]}, "+1": {"guest": 0.83, "atom_that_it_replaces": 0.93, "nearest_neighbours": [{"element": "Se", "count": 1, "mean_charge": -0.65, "in_the_perfect_crystal": -0.84}, {"element": "S", "count": 3, "mean_charge": -0.85, "in_the_perfect_crystal": -0.97}]}, "0": {"guest": 0.58, "atom_that_it_replaces": 0.93, "nearest_neighbours": [{"element": "Se", "count": 1, "mean_charge": -0.76, "in_the_perfect_crystal": -0.84}, {"element": "S", "count": 3, "mean_charge": -0.88, "in_the_perfect_crystal": -0.97}]}, "−1": {"guest": 0.3, "atom_that_it_replaces": 0.93, "nearest_neighbours": [{"element": "Zn", "count": 1, "mean_charge": 0.88, "in_the_perfect_crystal": 0.94}, {"element": "S", "count": 3, "mean_charge": -0.91, "in_the_perfect_crystal": -0.97}]}}}, "second_code": {"method": "Our DFT code repeated the stable states in r²SCAN as single points on VASP's structures and spins, with its own PAW files and its own energies of the elements. It then searched each for a lower electronic state, with the spin free and the atoms held. The structures, the band edges, any change in a larger supercell and any hydrogen-like estimate are taken from the first calculation, so those aren't checked.", "levels_above_valence_band": {"(+2/+1)": {"VASP_eV": 0.21, "dft_eV": 0.22, "difference_as_percent_of_the_gap": 0.3}, "(+1/0)": {"VASP_eV": 1.84, "dft_eV": 1.85, "difference_as_percent_of_the_gap": 0.2}, "(0/−1)": {"VASP_eV": 2.46, "dft_eV": 2.46, "difference_as_percent_of_the_gap": 0.0}}, "formation_energy_from_the_elements_in_mid_gap": {"VASP_eV": 3.33, "dft_eV": 3.35, "difference_as_percent": 0.5}, "search_by_charge": {"+2": "It found no state more than 0.05 eV lower.", "+1": "It found no state more than 0.05 eV lower.", "0": "It found no state more than 0.05 eV lower.", "−1": "It found no state more than 0.05 eV lower."}}, "g0w0": {"method": "Our DFT code ran G₀W₀ from r²SCAN, without spin–orbit coupling, on the host's own cell, with a k-mesh of 3×3×3, and on the defect's closed shells, with the supercell's 48 sites and one k-point. A closed shell's quasiparticle gives the level with the atoms held, and our own code corrects that for the cell's size, taking its charge as a point. VASP's energy of the relaxation that follows is added where an electron leaves, and subtracted where one arrives. A level that takes several electrons at once is the mean of its steps. These levels weren't converged in the cell's size or checked against measurements, and a d or f level can depend strongly on the functional from which G₀W₀ starts.", "host's_gap_eV": 3.4, "levels": {"(+2/+1)": {"r²SCAN's_level_as_percent_of_HSE06's_gap": 7, "G₀W₀'s_level_above_its_valence_band_eV": 0.38, "as_percent_of_its_gap": 11, "steps": [{"from_charge": 1, "to_charge": 2, "G₀W₀'s_level_with_the_atoms_held_eV": 0.04, "r²SCAN's_relaxation_energy_eV": 0.35, "change_in_a_larger_supercell_eV": -0.01}]}, "(+1/0)": {"r²SCAN's_level_as_percent_of_HSE06's_gap": 61, "G₀W₀'s_level_above_its_valence_band_eV": 2.18, "as_percent_of_its_gap": 64, "steps": [{"from_charge": 1, "to_charge": 0, "G₀W₀'s_level_with_the_atoms_held_eV": 3.13, "r²SCAN's_relaxation_energy_eV": 0.95}]}, "(0/−1)": {"r²SCAN's_level_as_percent_of_HSE06's_gap": 81, "G₀W₀'s_level_above_its_valence_band_eV": 2.69, "as_percent_of_its_gap": 79, "steps": [{"from_charge": -1, "to_charge": 0, "G₀W₀'s_level_with_the_atoms_held_eV": 1.98, "r²SCAN's_relaxation_energy_eV": 0.66, "change_in_a_larger_supercell_eV": 0.05}]}}}}, "HSE06": {"method": {"name": "HSE06 supercell at one k-point, with the atoms relaxed from where r²SCAN left them after a search in PBEsol, and corrected for its size, with r²SCAN's changes of energy in a larger supercell of 96 atoms", "program": "Our DFT code, after the semilocal runs in VASP 6.6.1, with our own scripts for the search, the relaxations and the size correction", "known_error": "As it's run here, against 18 measured levels of s and p elements on a site (13 in Si or Ge), this method was 0.08 eV off on average, or 9% of the gap (36% at worst), and mostly too high, where guessing mid-gap is 32% off. That passed our mark. The tests of the method as it's run here weren't blind: the calculation, and our rules for which values count, were refined after results on those cases had been seen, though nothing was fitted to them."}, "values": {"host_band_gap_eV": 3.03, "stable_charges": [3, 2, 1, 0, -1], "transition_levels": [{"charges": "+3/+2", "above_valence_band_eV": 0.06, "below_conduction_band_eV": 2.97}, {"charges": "+2/+1", "above_valence_band_eV": 0.25, "below_conduction_band_eV": 2.78}, {"charges": "+1/0", "above_valence_band_eV": 1.88, "below_conduction_band_eV": 1.15}, {"charges": "0/-1", "above_valence_band_eV": 2.46, "below_conduction_band_eV": 0.58}], "capture_of_a_carrier": {"charge_before": 0, "captures": "hole", "zero_phonon_line_eV": 1.88, "relaxation_energy_eV": 0.78, "mean_phonon_energy_meV": 18, "huang_rhys_factor": 42.8, "classical_barrier_to_nonradiative_capture_eV": 0.39, "emission_peak_if_radiative_eV": 1.11, "emission_width_at_300_K_eV": 0.48}}}, "DD-RSH-CAM": {"method": {"name": "DD-RSH-CAM supercell at one k-point, with the atoms relaxed from where r²SCAN left them after a search in PBEsol, and corrected for its size, with r²SCAN's changes of energy in a larger supercell of 96 atoms", "program": "Our DFT code, after the semilocal runs in VASP 6.6.1, with our own scripts for the search, the relaxations and the size correction", "known_error": "As it's run here, against 16 measured levels of s and p elements on a site (13 in Si or Ge), this method was 0.10 eV off on average, or 10% of the gap (42% at worst), and mostly too high, where guessing mid-gap is 31% off. That passed our mark. It gave no value for 2 more. The tests of the method as it's run here weren't blind: the calculation, and our rules for which values count, were refined after results on those cases had been seen, though nothing was fitted to them."}, "values": {"host_band_gap_eV": 3.71, "stable_charges": [3, 2, 1, 0, -1, -2], "transition_levels": [{"charges": "+3/+2", "above_valence_band_eV": 0.52, "below_conduction_band_eV": 3.19}, {"charges": "+2/+1", "above_valence_band_eV": 0.69, "below_conduction_band_eV": 3.02}, {"charges": "+1/0", "above_valence_band_eV": 2.27, "below_conduction_band_eV": 1.44}, {"charges": "0/-1", "above_valence_band_eV": 2.88, "below_conduction_band_eV": 0.82}, {"charges": "-1/-2", "above_valence_band_eV": 3.62, "below_conduction_band_eV": 0.08}], "capture_of_a_carrier": {"charge_before": 0, "captures": "hole", "zero_phonon_line_eV": 2.27, "relaxation_energy_eV": 0.82, "mean_phonon_energy_meV": 19, "huang_rhys_factor": 42.3, "classical_barrier_to_nonradiative_capture_eV": 0.64, "emission_peak_if_radiative_eV": 1.45, "emission_width_at_300_K_eV": 0.5}}}}, "agreement": "The functionals r²SCAN, HSE06 and DD-RSH-CAM agree that this defect can turn positive (a donor level) or negative (an acceptor level), but not on its charges: in r²SCAN it is stable at a charge of +2, +1, 0 and −1; in HSE06 at +3, +2, +1, 0 and −1; in DD-RSH-CAM at +3, +2, +1, 0, −1 and −2. A level counts here however deep it is, and needn't dope the crystal. Of the levels that can be compared, (+2/+1) differs most: r²SCAN, HSE06 and DD-RSH-CAM put it 7%, 8% and 19% of the way up their gaps, and differ by 12% of the gap. These results aren't independent: the hybrids start from r²SCAN's structures and spins, or from each other's, and try no other charge, and r²SCAN takes HSE06's band edges.", "formation_energy_from_the_elements_in_mid_gap": {"about": "The guest comes from its element at 0 K, and any atom that it replaces returns to its own, so no compound limits their chemical potentials. The Fermi level is in the middle of HSE06's gap, and each method has its own lowest charge there. The elements have r²SCAN's structures and magnetic orders in each method, but for weak moments and moves worth under 0.05 eV, and any change that r²SCAN found in a larger supercell is added in each. Unless it's noted otherwise, the r²SCAN and rev-vdW-DF2 values are VASP's, shifted by our DFT code's difference from it on single points in r²SCAN. The HSE06 value comes from the same code and supercells as its levels, with no dispersion forces. The rev-vdW-DF2 value comes from single points in VASP on r²SCAN's structures and spins, at each charge within 0.5 eV of the lowest in r²SCAN. HSE06's and rev-vdW-DF2's formation energies haven't been checked against measurements.", "r²SCAN": {"program": "VASP, shifted towards our DFT code", "charge": 1, "energy_eV": 3.35}, "HSE06": {"program": "our DFT code", "charge": 1, "energy_eV": 3.48, "by_charge_with_fermi_level_at_valence_band_top_eV": {"+3": 1.65, "+2": 1.71, "+1": 1.97, "0": 3.85, "−1": 6.31}}, "rev-vdW-DF2": {"program": "VASP, shifted towards our DFT code", "charge": 1, "energy_eV": 2.8}, "agreement": {"on_the_sign": "they agree", "spread_eV": 0.68, "spread_as_percent_of_the_mean_size": 21}}, "explaining_quantities": {"about": "These are for the first supercell, and the charges that came out stable, except those whose energy is only an estimate. Each functional relaxes from the last one's structure, and stops once it's predicted to gain under 8 meV more (16 in r²SCAN, after its first step), so distances may be a few hundredths of an Å off its own minimum, or still the last one's. One k-point can split bonds that should be equal, by as much as 6% for a soft centre in a narrow gap, and so a splitting of that size doesn't show a real distortion. A guest's move off its site may be false too. Orbitals are Kohn–Sham ones at the supercell's one k-point, which misses the band edges, and count from that functional's own valence-band top with no correction for the cell's charge, so they aren't transition levels. The nearest atoms needn't all be bonded.", "host_band_edges_on_r²SCAN's_structure_with_the_mean_potentials_aligned": {"r²SCAN": {"valence_band_top_eV": 0.0, "conduction_band_bottom_eV": 2.4}, "HSE06": {"valence_band_top_eV": -0.42, "conduction_band_bottom_eV": 2.62}}, "host_static_permittivity_in_r²SCAN_principal_values": [8.8, 8.8, 8.8], "r²SCAN": {"moments_and_shares": "within VASP's atomic spheres", "nearest_atoms_of_the_replaced_atom_Å": {"S": [2.34, 2.34, 2.34], "Se": [2.42]}, "by_charge": {"+2": {"no_atom_moved_in_this_functional": true, "nearest_atoms_Å": {"S": [2.39, 2.4, 2.42], "Se": [2.47]}, "guest_off_its_site_Å": 0.0, "largest_move_of_a_host_atom_Å": 0.11, "the_cell's_moment_μB": 1, "moment_on_the_guest_μB": 0.09, "highest_filled_orbital": {"eV": -0.09, "percent_on_the_guest": 17}, "lowest_empty_orbital": {"eV": 0.45, "percent_on_the_guest": 18}}, "+1": {"no_atom_moved_in_this_functional": true, "nearest_atoms_Å": {"S": [2.5, 2.5, 2.51], "Se": [2.51]}, "guest_off_its_site_Å": 0.09, "largest_move_of_a_host_atom_Å": 0.2, "the_cell's_moment_μB": 0, "highest_filled_orbital": {"eV": 0.16, "percent_on_the_guest": 15}, "lowest_empty_orbital": {"eV": 2.32, "percent_on_the_guest": 44}}, "0": {"no_atom_moved_in_this_functional": true, "nearest_atoms_Å": {"S": [2.47, 2.48, 2.51], "Se": [2.94]}, "guest_off_its_site_Å": 0.63, "largest_move_of_a_host_atom_Å": 0.27, "the_cell's_moment_μB": 1, "moment_on_the_guest_μB": 0.32, "highest_filled_orbital": {"eV": 1.18, "percent_on_the_guest": 43}, "lowest_empty_orbital": {"eV": 2.16, "percent_on_the_guest": 48}}, "-1": {"nearest_atoms_Å": {"S": [2.51, 2.52, 2.53], "Zn": [2.61]}, "guest_off_its_site_Å": 0.8, "largest_move_of_a_host_atom_Å": 0.52, "the_cell's_moment_μB": 0, "highest_filled_orbital": {"eV": 1.42, "percent_on_the_guest": 39}, "lowest_empty_orbital": {"eV": 2.96, "percent_on_the_guest": 43}}}}, "HSE06": {"moments_and_shares": "Hirshfeld's and Voronoi's, in our DFT code", "nearest_atoms_of_the_replaced_atom_Å": {"S": [2.34, 2.34, 2.34], "Se": [2.42]}, "by_charge": {"+3": {"nearest_atoms_Å": {"S": [2.21, 2.22, 2.22], "Se": [2.34]}, "guest_off_its_site_Å": 0.05, "largest_move_of_a_host_atom_Å": 0.17, "the_cell's_moment_μB": 0, "highest_filled_orbital": {"eV": -0.65, "percent_on_the_guest": 0}, "lowest_empty_orbital": {"eV": 1.54, "percent_on_the_guest": 17}}, "+2": {"nearest_atoms_Å": {"S": [2.36, 2.36, 2.38], "Se": [2.44]}, "guest_off_its_site_Å": 0.01, "largest_move_of_a_host_atom_Å": 0.11, "the_cell's_moment_μB": 1, "moment_on_the_guest_μB": 0.11, "highest_filled_orbital": {"eV": 0.25, "percent_on_the_guest": 15}, "lowest_empty_orbital": {"eV": 1.25, "percent_on_the_guest": 15}}, "+1": {"nearest_atoms_Å": {"S": [2.48, 2.48, 2.5], "Se": [2.48]}, "guest_off_its_site_Å": 0.13, "largest_move_of_a_host_atom_Å": 0.2, "the_cell's_moment_μB": 0, "highest_filled_orbital": {"eV": 0.36, "percent_on_the_guest": 13}, "lowest_empty_orbital": {"eV": 3.03, "percent_on_the_guest": 38}}, "0": {"nearest_atoms_Å": {"S": [2.44, 2.45, 2.48], "Se": [2.92]}, "guest_off_its_site_Å": 0.63, "largest_move_of_a_host_atom_Å": 0.25, "the_cell's_moment_μB": 1, "moment_on_the_guest_μB": 0.52, "highest_filled_orbital": {"eV": 1.3, "percent_on_the_guest": 41}, "lowest_empty_orbital": {"eV": 2.78, "percent_on_the_guest": 45}}, "-1": {"nearest_atoms_Å": {"S": [2.49, 2.49, 2.52], "Zn": [2.64]}, "guest_off_its_site_Å": 0.78, "largest_move_of_a_host_atom_Å": 0.5, "the_cell's_moment_μB": 0, "highest_filled_orbital": {"eV": 1.59, "percent_on_the_guest": 38}, "lowest_empty_orbital": {"eV": 3.73, "percent_on_the_guest": 37}}}}, "DD-RSH-CAM": {"moments_and_shares": "Hirshfeld's and Voronoi's, in our DFT code", "nearest_atoms_of_the_replaced_atom_Å": {"S": [2.34, 2.34, 2.34], "Se": [2.42]}, "by_charge": {"+3": {"nearest_atoms_Å": {"S": [2.2, 2.2, 2.21], "Se": [2.34]}, "guest_off_its_site_Å": 0.04, "largest_move_of_a_host_atom_Å": 0.17, "the_cell's_moment_μB": 0, "highest_filled_orbital": {"eV": -0.65, "percent_on_the_guest": 0}, "lowest_empty_orbital": {"eV": 2.22, "percent_on_the_guest": 18}}, "+2": {"nearest_atoms_Å": {"S": [2.34, 2.35, 2.36], "Se": [2.43]}, "guest_off_its_site_Å": 0.03, "largest_move_of_a_host_atom_Å": 0.11, "the_cell's_moment_μB": 1, "moment_on_the_guest_μB": 0.12, "highest_filled_orbital": {"eV": 0.45, "percent_on_the_guest": 16}, "lowest_empty_orbital": {"eV": 1.95, "percent_on_the_guest": 16}}, "+1": {"nearest_atoms_Å": {"S": [2.46, 2.46, 2.48], "Se": [2.47]}, "guest_off_its_site_Å": 0.16, "largest_move_of_a_host_atom_Å": 0.19, "the_cell's_moment_μB": 0, "highest_filled_orbital": {"eV": 0.54, "percent_on_the_guest": 14}, "lowest_empty_orbital": {"eV": 3.61, "percent_on_the_guest": 37}}, "0": {"nearest_atoms_Å": {"S": [2.44, 2.45, 2.48], "Se": [2.92]}, "guest_off_its_site_Å": 0.67, "largest_move_of_a_host_atom_Å": 0.25, "the_cell's_moment_μB": 1, "moment_on_the_guest_μB": 0.52, "highest_filled_orbital": {"eV": 1.43, "percent_on_the_guest": 40}, "lowest_empty_orbital": {"eV": 3.37, "percent_on_the_guest": 44}}, "-1": {"nearest_atoms_Å": {"S": [2.47, 2.47, 2.52], "Zn": [2.66]}, "guest_off_its_site_Å": 0.79, "largest_move_of_a_host_atom_Å": 0.47, "the_cell's_moment_μB": 0, "highest_filled_orbital": {"eV": 1.82, "percent_on_the_guest": 38}, "lowest_empty_orbital": {"eV": 4.43, "percent_on_the_guest": 36}}, "-2": {"nearest_atoms_Å": {"S": [2.27, 2.95, 2.98], "Zn": [2.43]}, "guest_off_its_site_Å": 1.31, "largest_move_of_a_host_atom_Å": 1.09, "the_cell's_moment_μB": 1, "moment_on_the_guest_μB": 0.63, "highest_filled_orbital": {"eV": 1.88, "percent_on_the_guest": 36}, "lowest_empty_orbital": {"eV": 4.16, "percent_on_the_guest": 52}}}}}, "structure": {"host": {"relaxed_in": "r²SCAN", "relaxed_by": "our DFT code", "cell": {"a": 5.459}, "sites": [["Zn", "4e", 0.2564, 0.2564, 0.2564], ["Se", "1a", 0, 0, 0], ["S", "3c", 0, 0.5, 0.5]], "starting_structure": "an ordered model of a disordered alloy, made by putting other elements into a structure from the Materials Project or the Crystallography Open Database and relaxing it with the learned potential PET-OMat"}, "defect_in_r²SCAN": {"supercell_vectors_Å": [[-5.459, -5.459, 5.459], [-5.459, 5.459, 5.459], [-5.459, 0.0, -10.918]], "the_16_nearest_atoms_from_the_guest_by_charge_Å": {"+2": [["S", 1.36, 1.36, -1.43], ["S", 1.36, -1.43, 1.36], ["S", -1.45, 1.37, 1.37], ["Se", -1.43, -1.42, -1.43], ["Zn", 0.06, 2.7, 2.71], ["Zn", 2.71, 2.7, 0.08], ["Zn", 2.72, 0.07, 2.72], ["Zn", -0.08, 2.7, -2.85], ["Zn", 2.7, -0.07, -2.85], ["Zn", -2.86, 2.7, -0.07], ["Zn", -2.86, -0.06, 2.71], ["Zn", 2.72, -2.86, -0.05], ["Zn", -0.05, -2.86, 2.72], ["Zn", 0.05, -2.84, -2.85], ["Zn", -2.86, -2.84, 0.07], ["Zn", -2.86, 0.08, -2.85]], "+1": [["S", 1.35, 1.38, -1.59], ["S", -1.59, 1.38, 1.35], ["Se", -1.46, -1.44, -1.45], ["S", 1.37, -1.6, 1.37], ["Zn", 2.64, 2.64, -0.03], ["Zn", -0.04, 2.64, 2.64], ["Zn", 2.64, -0.05, 2.64], ["Zn", 2.65, -0.08, -2.9], ["Zn", -2.91, -0.08, 2.65], ["Zn", -0.11, 2.66, -2.92], ["Zn", -2.93, 2.66, -0.1], ["Zn", 2.67, -2.92, -0.07], ["Zn", -0.07, -2.92, 2.68], ["Zn", 0.0, -2.87, -2.87], ["Zn", -2.88, -2.87, 0.0], ["Zn", -2.89, 0.01, -2.88]], "0": [["S", -1.93, 1.1, 1.07], ["S", 1.07, 1.12, -1.94], ["S", 1.09, -1.97, 1.1], ["Se", -1.7, -1.7, -1.69], ["Zn", 2.31, -0.37, 2.32], ["Zn", 2.32, 2.33, -0.35], ["Zn", -0.37, 2.33, 2.33], ["S", 0.96, 0.96, 3.69], ["S", 3.69, 0.97, 0.98], ["S", 0.96, 3.7, 0.97], ["Zn", 2.31, -0.4, -3.22], ["Zn", -3.23, -0.4, 2.32], ["Zn", 2.34, -3.25, -0.39], ["Zn", -0.42, 2.35, -3.25], ["Zn", -3.26, 2.34, -0.41], ["Zn", -0.4, -3.25, 2.35]], "-1": [["S", 0.96, 1.15, -2.01], ["S", -2.02, 1.16, 0.95], ["S", 0.99, -2.11, 0.98], ["Zn", 1.84, -0.04, 1.84], ["Se", -1.92, -1.75, -1.91], ["Zn", -0.49, 2.39, 2.21], ["Zn", 2.23, 2.41, -0.51], ["S", 3.62, 1.07, 0.8], ["S", 0.81, 1.07, 3.63], ["S", 0.84, 3.75, 0.83], ["Zn", 2.12, -0.38, -3.33], ["Zn", -3.34, -0.37, 2.13], ["Zn", -0.56, -3.28, 2.19], ["Zn", 2.2, -3.28, -0.57], ["Zn", -0.53, 2.35, -3.35], ["Zn", -3.37, 2.35, -0.54]]}}}, "notes": {"on all the methods": ["Charges from +3 to −3 were calculated, in a supercell of 48 atoms whose images lie 9.5 Å apart. There, at one mean-value k-point, away from Γ, VASP relaxed 98 defect structures with PBEsol, and then, with r²SCAN, the best at each charge that the defect held. A relaxation stops, often at its first step in the second functional, once it is predicted to gain under 4 meV more in the first or 8 meV in the second (16 after its first step), and that gain is counted. One that runs out of steps may have up to 50 meV left. The size correction (after Kumagai and Oba) uses a static permittivity of 8.8. Of the structures in PBEsol, 60 began from random distortions, at charges of +3, +2, +1, 0, −1, −2 and −3. Where PBEsol left other forms near the best there, the lowest few were relaxed in r²SCAN too. Last, ten in PBEsol began from the best structure of a nearby charge. That stage found no clearly lower state that is counted.", "Only the nearest neighbours are listed, so longer bonds may be left out.", "Every value leaves out spin–orbit coupling, which in r²SCAN narrows the host's gap by 0.05 eV (2%).", "The host was relaxed with its symmetry kept. On a coarser k-mesh that both codes took, VASP's gap with the supercell's PAW files differs from our DFT code's in HSE06 by −0.020 eV (−0.7%), and in DD-RSH-CAM by −0.018 eV (−0.5%).", "DD-RSH-CAM's share of exact exchange comes from the electronic permittivity in r²SCAN, and wasn't made self-consistent. Fitted to the screening in the random-phase approximation on r²SCAN's bands, its inverse range is 1.28 Å⁻¹.", "The search can still miss a lower structure. In 91 settled defects of a random sample, twelve further random starting structures at each charge that they held lowered the least energy at some Fermi level by over 0.1 eV in 11, in r²SCAN's first supercell. The median of those falls was 0.4 eV (17% of the gap), and the largest 1.9 eV. Counting unstable charges too, 27 of 424 states fell by over 0.1 eV. This record's values include no such further random structures.", "To scale any error here, 0.1 eV is 3.3% of this crystal's gap in HSE06. The tests and other runs of ours that the methods' notes cite mostly used earlier builds of the programs."], "on r²SCAN": ["Aligned by the mean electrostatic potential, HSE06's valence-band top lies 0.42 eV below r²SCAN's, and its conduction-band bottom 0.22 eV above r²SCAN's, whose gap is 2.40 eV with the supercell's settings. Unless it is said below, a deep level stays put while those edges move, so its depth changes by that edge's shift.", "With r²SCAN, VASP also relaxed the states that are stable or nearly so in a larger supercell, of 96 atoms whose images lie 13.4 Å apart, and corrected them likewise. That changed their energies by −0.07 eV at +3, −0.05 eV at +2, −0.06 eV at +1, −0.06 eV at 0, −0.01 eV at −1 and +0.09 eV at −2. The results include those changes, while the structures and the relaxation that follows a capture are the first cell's. Any other charge takes the change of the nearest one that was repeated. Counting from the valence-band top, the first cell alone gave (+2/+1) at 0.22 eV; (+1/0) at 1.84 eV; (0/−1) at 2.41 eV; (−1/−2) at 2.96 eV.", "At a charge of +2, with one unpaired electron and 86% of the atoms' spin on three S, one Se and one As, it has 3 S at 2.39 to 2.42 Å and 1 Se at 2.47 Å, where Zn had 3 S at 2.34 Å and 1 Se at 2.42 Å. At a charge of +1, it has 3 S at 2.51 Å and 1 Se at 2.51 Å, where Zn had 3 S at 2.34 Å and 1 Se at 2.42 Å. At a charge of 0, with one unpaired electron and 57% of the atoms' spin on one As, it has 3 S at 2.47 to 2.51 Å and 1 Se at 2.94 Å, where Zn had 3 S at 2.34 Å and 1 Se at 2.42 Å, and lies 0.6 Å off the site. At a charge of −1, it has 3 S at 2.52 Å and 1 Zn at 2.61 Å, where Zn had 3 S at 2.34 Å and 1 Se at 2.42 Å (of which 1 Se is now 3.23 Å away), and lies 0.8 Å off the site.", "At a charge of −3 it or the atoms near it can rearrange, but the best such structure that was found misses being stable by 0.45 eV where it comes nearest: it has 1 S at 2.32 Å and 2 Zn at 2.36 to 2.44 Å, where Zn had 3 S at 2.34 Å and 1 Se at 2.42 Å (of which 1 Se is now 3.35 Å away and 2 S are now 3.07 to 3.42 Å away), and lies 1.6 Å off the site, and one S atom has moved 1.5 Å away from the defect's site.", "These energies put the crystal 8 meV per atom above its competing phases of other formulas, which is within the functional's error, so it is taken as level with them, which narrows the chemical potentials' range or fixes them.", "At a charge of 0 the defect can capture a hole from the valence-band top, which frees 1.84 eV. The atoms then move, by 5.1 amu^½ Å in mass-weighted distance, and give 0.71 eV to phonons, so the emission peaks at 1.13 eV. Of that relaxation, 0.09 eV is the correction for the cell's size, mostly for the ions' polarisation beyond it. The motion and its forces are only those within the cell. By the forces that set off that motion, the phonons' mean energy is 17 meV, and so the Huang–Rhys factor is 41. That makes the band 0.26 eV wide at half its height in the cold, and 0.46 eV at 300 K. The two states' parabolas cross 0.45 eV up, which is the classical barrier to capture without light. Any error in HSE06's gap passes into these energies. Stiff modes rule the phonons' mean energy, so the Huang–Rhys factor is a lower bound. In our tests of an earlier version of this method in GaN, emission peaks were 0.15 to 0.9 eV too low, or 4 to 26% of its gap.", "That near the valence-band top, and at so high a charge, (+2/+1) may not lie in the gap at all, given the error of the correction for the cell's size.", "At a charge of +3, where it isn't stable, the last carriers may be the band's own, which only so small a cell holds near the defect. The size correction reaches 2.1 eV in the first supercell, so the energy at a charge of +3 is less sure. The level (+2/+1) lies inside r²SCAN's own valence band, and would leave the gap if it moved with that edge to HSE06's. HSE06 often makes so wide a gap too narrow, by a few tenths of an eV or, in the widest, by over 2 eV, so levels may lie further from one edge or both than is given, and one just inside the true gap may be missed. The edges' error also passes into the formation energies of charged states, and of those with a shallow or localised carrier.", "The chemical potentials rest on energies at 0 K in r²SCAN, by our DFT code, of the elements, the host and any competing phases, each relaxed within its symmetry and searched for lower magnetic states in small cells. Those phases were picked from lists of known and predicted crystals by earlier calculations and learned potentials' estimates, so one may have been missed. Unmeasured cells that seem to be only the host with a little of the guest weren't counted.", "The formation energy depends only on the difference between the two chemical potentials, and other pairs may give the same.", "The potentials depend on a compound that is made of molecules, and is counted as a solid at 0 K. If it's a gas in a real growth, the defect's cost could differ by an eV or more."], "on HSE06": ["Our DFT code then relaxed the perfect cell and seven of the defect's structures in HSE06, on the same lattice. The perfect cell's atoms hardly moved. The valence-band top and the gap of 3.03 eV are HSE06's by our DFT code for the crystal's own cell, whose atoms were relaxed likewise, but on a k-mesh and with its symmetry kept. That hardly changed the gap.", "At each structure's end our DFT code searched for a lower electronic state, with the net spin free. The atoms were held in that search, so it can miss a state that is lower only once they have moved. For the states that count it found none more than 0.03 eV lower.", "With r²SCAN, VASP also relaxed the states that are stable or nearly so in a larger supercell, of 96 atoms whose images lie 13.4 Å apart, and corrected them likewise. That changed their energies by −0.07 eV at +3, −0.05 eV at +2, −0.06 eV at +1, −0.06 eV at 0, −0.01 eV at −1 and +0.09 eV at −2. HSE06 wasn't run in that cell, and its energies at those charges are given the same changes. Any other charge takes the change of the nearest one that was repeated.", "As the Fermi level rises through the gap, the defect's charge goes from +3 to +2, then +1, then 0, then −1. (+3/+2) lies 0.06 eV above the valence-band top and 2.97 eV below the conduction-band bottom. (+2/+1) lies 0.25 eV above the valence-band top and 2.78 eV below the conduction-band bottom. (+1/0) lies 1.88 eV above the valence-band top and 1.15 eV below the conduction-band bottom. (0/−1) lies 2.46 eV above the valence-band top and 0.58 eV below the conduction-band bottom.", "Counting from the valence-band top, the study from r²SCAN's energies, in the same gap, has (+2/+1) at 0.21 eV; (+1/0) at 1.84 eV; (0/−1) at 2.46 eV.", "At a charge of +3, it has 3 S at 2.22 Å and 1 Se at 2.34 Å, where Zn had 3 S at 2.34 Å and 1 Se at 2.42 Å. At a charge of +2, with one unpaired electron and 82% of the atoms' spin on three S, one Se and one As, it has 3 S at 2.37 Å and 1 Se at 2.44 Å, where Zn had 3 S at 2.34 Å and 1 Se at 2.42 Å. At a charge of +1, it has 1 Se at 2.48 Å and 3 S at 2.48 Å, where Zn had 3 S at 2.34 Å and 1 Se at 2.42 Å. At a charge of 0, with one unpaired electron and 52% of the atoms' spin on one As, it has 3 S at 2.44 to 2.48 Å and 1 Se at 2.92 Å, where Zn had 3 S at 2.34 Å and 1 Se at 2.42 Å, and lies 0.6 Å off the site. At a charge of −1, it has 3 S at 2.49 to 2.52 Å, 1 Zn at 2.64 Å and 1 Se at 3.18 Å, where Zn had 3 S at 2.34 Å and 1 Se at 2.42 Å, and lies 0.8 Å off the site.", "At a charge of −3 it can rearrange, but the best such structure that was found misses being stable by 0.56 eV where it comes nearest: it has 1 S at 2.32 Å and 2 Zn at 2.38 to 2.45 Å, where Zn had 3 S at 2.34 Å and 1 Se at 2.42 Å (of which 1 Se is now 3.29 Å away and 2 S are now 3.05 to 3.38 Å away), and lies 1.6 Å off the site, and one S atom has moved 1.5 Å away from the defect's site.", "The defect's own relaxation in HSE06 gained 0.01 eV at +3, 0.03 eV at +2, 0.02 eV at +1, 0.01 eV at 0, 0.02 eV at −1, 0.02 eV at −2 and 0.02 eV at −3.", "At a charge of 0 the defect can capture a hole from the valence-band top, which frees 1.88 eV. The atoms then move, by 4.8 amu^½ Å in mass-weighted distance, and give 0.78 eV to phonons, so the emission peaks at 1.11 eV. Of that relaxation, 0.10 eV is the correction for the cell's size, mostly for the ions' polarisation beyond it. The motion and its forces are only those within the cell. By the forces that set off that motion, the phonons' mean energy is 18 meV, and so the Huang–Rhys factor is 43. That makes the band 0.28 eV wide at half its height in the cold, and 0.48 eV at 300 K. The two states' parabolas cross 0.39 eV up, which is the classical barrier to capture without light. Any error in HSE06's gap passes into these energies. Stiff modes rule the phonons' mean energy, so the Huang–Rhys factor is a lower bound. This hybrid's light, as it's calculated here, wasn't checked against measurement.", "That near the valence-band top, and at so high a charge, (+3/+2) and (+2/+1) may not lie in the gap at all, given the error of the correction for the cell's size.", "The charge +2 is stable by only 0.10 eV, which is within this method's error, so it may not be stable at all. HSE06 often makes so wide a gap too narrow, by a few tenths of an eV or, in the widest, by over 2 eV, so levels may lie further from one edge or both than is given, and one just inside the true gap may be missed."], "on DD-RSH-CAM": ["Our DFT code then relaxed the perfect cell and seven of the defect's structures in DD-RSH-CAM, on the same lattice. The perfect cell's atoms hardly moved. The valence-band top and the gap of 3.71 eV are DD-RSH-CAM's by our DFT code for the crystal's own cell, whose atoms were relaxed likewise, but on a k-mesh and with its symmetry kept. That widened the gap by 0.01 eV. DD-RSH-CAM's share of exact exchange falls from 100% at short range to 18% at long range, which is the inverse of the crystal's electronic permittivity, and is half way between at 0.4 Å.", "At each structure's end our DFT code searched for a lower electronic state, with the net spin free. The atoms were held in that search, so it can miss a state that is lower only once they have moved. For the states that count it found none more than 0.03 eV lower.", "With r²SCAN, VASP also relaxed the states that are stable or nearly so in a larger supercell, of 96 atoms whose images lie 13.4 Å apart, and corrected them likewise. That changed their energies by −0.07 eV at +3, −0.05 eV at +2, −0.06 eV at +1, −0.06 eV at 0, −0.01 eV at −1 and +0.09 eV at −2. DD-RSH-CAM wasn't run in that cell, and its energies at those charges are given the same changes. Any other charge takes the change of the nearest one that was repeated.", "As the Fermi level rises through the gap, the defect's charge goes from +3 to +2, then +1, then 0, then −1, then −2. (+3/+2) lies 0.52 eV above the valence-band top and 3.19 eV below the conduction-band bottom. (+2/+1) lies 0.69 eV above the valence-band top and 3.02 eV below the conduction-band bottom. (+1/0) lies 2.27 eV above the valence-band top and 1.44 eV below the conduction-band bottom. (0/−1) lies 2.88 eV above the valence-band top and 0.82 eV below the conduction-band bottom. (−1/−2) lies 3.62 eV above the valence-band top and 0.08 eV below the conduction-band bottom.", "Counting from the valence-band top, the study from r²SCAN's energies, in HSE06's gap of 3.0 eV, has (+2/+1) at 0.21 eV; (+1/0) at 1.84 eV; (0/−1) at 2.46 eV. That puts (+2/+1) 2.83 eV, (+1/0) 1.19 eV and (0/−1) 0.58 eV below HSE06's conduction-band bottom.", "At a charge of +3, it has 3 S at 2.20 Å and 1 Se at 2.34 Å, where Zn had 3 S at 2.34 Å and 1 Se at 2.42 Å. At a charge of +2, with one unpaired electron and 83% of the atoms' spin on three S, one Se and one As, it has 3 S at 2.35 Å and 1 Se at 2.43 Å, where Zn had 3 S at 2.34 Å and 1 Se at 2.42 Å. At a charge of +1, it has 3 S at 2.47 Å and 1 Se at 2.47 Å, where Zn had 3 S at 2.34 Å and 1 Se at 2.42 Å. At a charge of 0, with one unpaired electron and 52% of the atoms' spin on one As, it has 3 S at 2.44 to 2.48 Å and 1 Se at 2.92 Å, where Zn had 3 S at 2.34 Å and 1 Se at 2.42 Å, and lies 0.7 Å off the site. At a charge of −1, it has 3 S at 2.47 to 2.52 Å, 1 Zn at 2.66 Å and 1 Se at 3.16 Å, where Zn had 3 S at 2.34 Å and 1 Se at 2.42 Å, and lies 0.8 Å off the site.", "At a charge of −3 it can rearrange, but the best such structure that was found misses being stable by 0.17 eV where it comes nearest: it has 1 S at 2.32 Å and 2 Zn at 2.39 to 2.46 Å, where Zn had 3 S at 2.34 Å and 1 Se at 2.42 Å (of which 1 Se is now 3.26 Å away and 2 S are now 3.03 to 3.35 Å away), and lies 1.6 Å off the site, and one S atom has moved 1.5 Å away from the defect's site.", "The defect's own relaxation in DD-RSH-CAM gained 0.03 eV at +3, 0.06 eV at +2, 0.05 eV at +1, 0.02 eV at 0, 0.04 eV at −1, 0.05 eV at −2 and 0.06 eV at −3.", "At a charge of 0 the defect can capture a hole from the valence-band top, which frees 2.27 eV. The atoms then move, by 4.8 amu^½ Å in mass-weighted distance, and give 0.82 eV to phonons, so the emission peaks at 1.45 eV. Of that relaxation, 0.11 eV is the correction for the cell's size, mostly for the ions' polarisation beyond it. The motion and its forces are only those within the cell. By the forces that set off that motion, the phonons' mean energy is 19 meV, and so the Huang–Rhys factor is 42. That makes the band 0.30 eV wide at half its height in the cold, and 0.50 eV at 300 K. The two states' parabolas cross 0.64 eV up, which is the classical barrier to capture without light. Any error in DD-RSH-CAM's gap passes into these energies. Stiff modes rule the phonons' mean energy, so the Huang–Rhys factor is a lower bound. This hybrid's light, as it's calculated here, wasn't checked against measurement.", "That near the conduction-band bottom, and at so high a charge, (−1/−2) may not lie in the gap at all, given the error of the correction for the cell's size.", "The charge +2 is stable by only 0.08 eV, which is within this method's error, so it may not be stable at all."]}, "run_times": ["HSE06 single point, with a search for lower states, in our DFT code, 2 runs (48 atoms): 111 to 140 s each on 8 vCPUs (AMD EPYC, Intel Xeon).", "HSE06 relaxation, with a search for lower states, in our DFT code, 8 runs (48 atoms): 55 to 485 s each on 8 vCPUs (AMD EPYC, Intel Xeon).", "HSE06 band edges of the host in our DFT code (8 atoms): 5 s on 16 vCPUs (AMD EPYC).", "HSE06 relaxation of the host's own cell in our DFT code (8 atoms): 12 s on 8 vCPUs (AMD EPYC).", "HSE06 band edges of the host in our DFT code (8 atoms): 9 s on 8 vCPUs (AMD EPYC).", "DD-RSH-CAM single point, with a search for lower states, in our DFT code, 2 runs (48 atoms): 93 to 128 s each on 8 vCPUs (AMD EPYC, Intel Xeon).", "DD-RSH-CAM relaxation, with a search for lower states, in our DFT code, 8 runs (48 atoms): 63 to 1,184 s each on 8 vCPUs (AMD EPYC, Intel Xeon).", "DD-RSH-CAM band edges of the host in our DFT code (8 atoms): 8 s on 16 vCPUs (AMD EPYC).", "DD-RSH-CAM relaxation of the host's own cell in our DFT code (8 atoms): 11 s on 8 vCPUs (AMD EPYC).", "DD-RSH-CAM band edges of the host in our DFT code (8 atoms): 12 s on 8 vCPUs (AMD EPYC).", "HSE06 single point of a reference in our DFT code, 2 runs (2 atoms): 15 to 28 s each on 8 vCPUs (AMD EPYC).", "r²SCAN single point, with a search for lower states, in our DFT code, 5 runs (48 atoms): 29 to 279 s each on 8 vCPUs (AMD EPYC, Intel Xeon).", "r²SCAN single point of a reference in our DFT code, 2 runs (2 atoms): 4 to 5 s each on 8 vCPUs (AMD EPYC).", "G₀W₀ of the host in our DFT code (8 atoms): 8 s on 16 vCPUs (AMD EPYC).", "G₀W₀ of a doped supercell in our DFT code, 2 runs (48 atoms): 45 to 97 s each on 16 vCPUs (AMD EPYC, Intel Xeon)."]}